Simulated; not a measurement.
{"formula": "KNd(SO4)2", "space_group": "P-1", "property": "lattice thermal conductivity", "of": {"temperature_K": 300}, "method": {"name": "the phonons' Boltzmann equation with three-phonon, four-phonon and isotope scattering, and wave-like tunnelling between branches, on forces from r²SCAN", "program": "Our DFT code, phono3py 4.13 and FourPhonon 1.3, with our own scripts for the force constants", "known_error": "In our test of r²SCAN near 300 K on 7 crystals with such strongly damped phonons, it was typically a factor of 1.4 from the measured value, and mostly too low."}, "notes": ["The crystal is taken as perfectly ordered, and any mixing of its elements on one kind of site, as in a solid solution, would usually lower the conductivity, and greatly if their masses differ widely.", "The conductivity is a mean over directions, for the perfect lattice as it is at 0 K, whether or not that survives to this temperature.", "The force constants were fitted to the forces in 142 randomly displaced supercells, with Born charges found by perturbation theory in our DFT code with r²SCAN.", "The strongest bonds set the cubic forces' share, which says little of a loosely held atom.", "The carriers' medians are weighted by the heat that each mode carries, and that of the free path needn't be the product of the other two. These medians follow whichever modes still carry the heat, so more scattering can raise them.", "Branches are counted from the lowest at each wavevector.", "The phonons' mesh has 245 wavevectors, and a listed mode's share of the heat is that of all its equivalent wavevectors together. The modes nearest Γ also stand for the longer waves that the mesh misses, so their shares, and those of the lowest frequencies, depend on the mesh. The four-phonon rates are sampled at random, so the lifetime and share of a mode that is scattered mostly that way can be far off.", "Tunnelling between branches is in the conductivity, and is left out of the shares of the heat and of the medians.", "The 4f levels of Nd, which scatter phonons and hold heat in a real crystal, are left out.", "Wavevectors q are in the reciprocal axes of the conventional cell.", "Our tests of these vibrations against measurement had no crystal with a partly filled 4f shell in the core.", "The remaining notes are on the crystal's structure and ground state.", "Nd is calculated as trivalent, with its 4f electrons held in the core, so their moment and levels are left out. Its PAW file is pslibrary's, regenerated with an added f projector that was set by agreement with VASP.", "The gap in r²SCAN is usually too narrow, but the 4f levels that are left out, above all Pr's and Tb's, can really lie inside a wide gap, and make the real one narrower still."], "caution": "Some of these results are doubtful; see the notes after them.", "values": {"conductivity_W_per_m_K": 0.97, "conductivity_by_axis_W_per_m_K": {"a": 1.0, "b": 1.1, "c": 0.81}, "principal_conductivities_W_per_m_K": [0.68, 1.0, 1.2], "isotopically_pure_conductivity_W_per_m_K": 0.98, "conductivity_in_100_nm_grains_W_per_m_K": 0.89, "conductivity_by_axis_within_one_100_nm_grain_W_per_m_K": {"a": 0.93, "b": 0.95, "c": 0.77}, "frequency_below_which_heat_is_carried_in_100_nm_grains_cm-1": {"50%": 51, "90%": 205}, "percent_of_heat_by_the_lowest_three_branches_in_100_nm_grains": 63, "lattice_thermal_diffusivity_mm2_per_s": 0.47, "isochoric_heat_capacity_MJ_per_m3_K": 2.09, "heat_carriers": {"median_free_path_nm": 5.8, "median_speed_km_per_s": 2.3, "median_lifetime_ps": 2.2, "percent_of_heat_capacity_that_carries_half_the_heat": 0.73}, "frequency_below_which_heat_is_carried_cm-1": {"50%": 45, "90%": 193}, "percent_of_heat_by_frequency_cm-1": {"0 to 25": 16, "25 to 50": 39, "50 to 75": 14, "75 to 100": 7, "100 to 125": 4, "125 to 150": 5, "150 to 175": 4, "175 to 200": 3, "200 to 225": 2, "225 to 250": 2, "over 250": 5}, "percent_of_heat_by_branch": {"1": 14, "2": 37, "3": 15, "4": 3, "5": 3, "6": 1, "7 to 72": 26}, "modes_that_carry_the_most_heat": [{"branch": 2, "at": "q = (0, 1/7, 0)", "equivalent_wavevectors": 2, "frequency_cm-1": 21, "speed_km_per_s": 3.0, "lifetime_ps": 28, "percent_of_heat": 6.5}, {"branch": 2, "at": "q = (1/7, 0, 0)", "equivalent_wavevectors": 2, "frequency_cm-1": 28, "speed_km_per_s": 3.4, "lifetime_ps": 11, "percent_of_heat": 4.8}, {"branch": 3, "at": "q = (0, 1/7, 0)", "equivalent_wavevectors": 2, "frequency_cm-1": 36, "speed_km_per_s": 5.1, "lifetime_ps": 5.5, "percent_of_heat": 3.8}, {"branch": 1, "at": "q = (0, 1/7, 0)", "equivalent_wavevectors": 2, "frequency_cm-1": 19, "speed_km_per_s": 2.9, "lifetime_ps": 13, "percent_of_heat": 3.1}, {"branch": 2, "at": "q = (0, 0, 1/5)", "equivalent_wavevectors": 2, "frequency_cm-1": 23, "speed_km_per_s": 2.9, "lifetime_ps": 11, "percent_of_heat": 2.9}, {"branch": 3, "at": "q = (1/7, 0, 0)", "equivalent_wavevectors": 2, "frequency_cm-1": 38, "speed_km_per_s": 4.1, "lifetime_ps": 3.6, "percent_of_heat": 2.3}, {"branch": 2, "at": "q = (0, 1/7, −1/5)", "equivalent_wavevectors": 2, "frequency_cm-1": 34, "speed_km_per_s": 3.1, "lifetime_ps": 8.2, "percent_of_heat": 2.1}, {"branch": 2, "at": "q = (1/7, 1/7, 0)", "equivalent_wavevectors": 2, "frequency_cm-1": 31, "speed_km_per_s": 3.1, "lifetime_ps": 6.1, "percent_of_heat": 1.8}], "heat_capacity_weighted_anharmonic_linewidth_percent_of_frequency": 5.2, "cubic_forces_at_classical_thermal_displacements_percent_of_harmonic": 13, "four_phonon_percent_of_heat_carrying_phonons_scattering": 21, "tunnelling_percent_of_conductivity": 38}, "structure": {"cell": {"a": 5.427, "b": 6.955, "c": 8.447, "alpha": 86.06, "beta": 88.56, "gamma": 88.26}, "sites": [["K", "2i", 0.2487, 0.1512, 0.3131], ["Nd", "2i", 0.185, 0.3187, 0.7961], ["S", "2i", 0.2581, 0.6731, 0.4309], ["S", "2i", 0.2788, 0.8014, 0.954], ["O", "2i", 0.037, 0.8061, 0.4248], ["O", "2i", 0.123, 0.6395, 0.9136], ["O", "2i", 0.164, 0.8783, 0.0978], ["O", "2i", 0.2225, 0.5359, 0.3069], ["O", "2i", 0.2758, 0.5773, 0.5904], ["O", "2i", 0.288, 0.9507, 0.8222], ["O", "2i", 0.4673, 0.2737, 0.0136], ["O", "2i", 0.4828, 0.7848, 0.3927]], "relaxed_in": "r²SCAN", "starting_structure": "a calculated one from the Materials Project"}, "ground_state": {"method": "r²SCAN", "program": "our DFT code", "energy_above_hull_meV_per_atom": 5, "magnetic_order_without_4f_moments": "none"}, "notes_on_the_results": {"notes": ["The direction of the lowest principal value lies 30° from c.", "The conductivity would be 21% higher without four-phonon scattering, and 1% lower in the relaxation-time approximation.", "Our own correction for the longest sound waves, which phono3py's mesh samples poorly, gives 10% of the conductivity.", "The grains' walls are taken to scatter every phonon. The conductivity in grains includes 0.37 W/(m K) of tunnelling, which was calculated again with the walls' scattering added to the modes' widths. The values by axis within one grain include tunnelling.", "Tunnelling isn't calculated again for the mean values without four-phonon scattering and with one isotope of each element, but is held at 0.37 W/(m K).", "By the fitted force constants, the lowest optical mode at Γ is 66 cm⁻¹, with 54% of its kinetic energy on Nd, 23% on K and 19% on O; and the lowest mode of the waves that double the cell, at q = (0, 0, 1/2), is 24 cm⁻¹, with 47% of its kinetic energy on Nd, 34% on O and 12% on S. Under 40 cm⁻¹ the fit can be off by tens of cm⁻¹, and can hide a weak instability. A mode can be low because its atoms are heavy, so these shares needn't show which atom is held most loosely.", "At 300 K its phonons are strongly damped. Heat then also shifts their frequencies, which is left out, and can change the value by a third or more.", "A separate calculation of its harmonic spectrum, by frozen waves, found no imaginary mode at its own wavevectors.", "The remaining notes are on the crystal's structure and ground state.", "The crystal lies 5 meV per atom above another structure of this formula, a measured one (COD 1540153) in space group P2_1/c."]}, "run_times": {"this_property": ["Drawing of randomly displaced supercells: 4 s on 4 vCPUs (AMD EPYC).", "Our DFT code, r²SCAN single point, 146 runs: from 6 s (72 atoms, 4 k-points) to 27 s (120 atoms, 4 k-points) on 16 vCPUs (AMD EPYC), summing to 32 min.", "Our DFT code, r²SCAN DFPT permittivity and Born charges with their ground state (24 atoms, 36 k-points): 1.8 min on 16 vCPUs (AMD EPYC).", "phono3py and FourPhonon, phonon Boltzmann transport with three-phonon scattering and randomly sampled four-phonon processes, after a fit of force constants to given forces (24 atoms, 245 three-phonon q-points): 36 min on 16 vCPUs (AMD EPYC).", "Together these used 19 vCPU-hours."]}}